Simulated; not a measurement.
{"formula": "Y3Ni4Ga4", "space_group": "Immm", "property": "optical response and colour of a metal", "method": {"name": "r²SCAN", "program": "dft", "known_error": "In our tests on 21 metals, its reflectance near 633 nm missed the measured one by 4 percentage points in the median, but by 19 to 28 in copper, TiN and AuAl₂, and in an earlier test by 38 in VN."}, "notes": ["The spectrum is that of independent particles, without local fields or spin–orbit coupling. The free electrons' damping isn't calculated, but taken as 0.1 eV. The transitions between bands are smeared by 0.1 eV, and their lifetimes, which would smooth peaks and dips, are left out.", "A reflectance is a flat surface's at normal incidence, and the colour is that of its mirror reflection in daylight. They and ε are means over polarisations. The film is free-standing and has that mean ε, and the sunlight is AM1.5G. The sphere is far smaller than the wavelength, and a value for a range is a mean over photon energy.", "The lowest plasmon is taken as the first energy at which ε₁ rises through zero with an ε₂ under 2, or under 5 if that zero is sharp. The strongest peak of energy loss can lie far higher. Over 8 eV ε₁ often grazes zero, so the plasmon can be many eV wide, and another zero could have counted. Its energy hasn't been tested against measurement."], "caution": "The crystal's structure or ground state is in some doubt; see the notes after the results.", "structure": {"cell": {"a": 3.854, "b": 4.068, "c": 24.615}, "sites": [["Y", "2a", 0, 0, 0], ["Y", "4j", 0.5, 0, 0.3517], ["Ni", "4i", 0, 0, 0.4524], ["Ni", "4j", 0.5, 0, 0.1934], ["Ga", "4i", 0, 0, 0.2513], ["Ga", "4j", 0.5, 0, 0.0975]], "relaxed_in": "r²SCAN", "starting_structure": "a calculated one from the Alexandria database"}, "values": {"unscreened_plasma_energy_of_free_electrons_eV": 4.48, "least_unscreened_plasma_energy_over_polarisations_eV": 3.59, "polarisation_of_plasmon_and_onset": "along a", "lowest_plasmon_eV": 13.93, "interband_onset_eV": null, "reflectance_percent": {"450 nm": 50, "550 nm": 58, "633 nm": 63, "650 nm": 63}, "permittivity_at_633_nm": {"ε1": -8.4, "ε2": 14}, "interband_ε2": {"0.5 eV": 103, "0.75 eV": 51, "1 eV": 35, "1.25 eV": 26, "1.5 eV": 17, "2 eV": 13, "3 eV": 9.3, "5 eV": 5.9}, "plasmonic_quality_−ε1/ε2_at_633_nm": 0.6, "colour_CIELAB": {"L*": 81, "a*": 0, "b*": 8, "C*": 8}, "sunlight_absorbed_by_an_opaque_piece_percent": 34, "daylight_through_a_10_nm_film_percent": 33, "width_of_hyperbolic_range_eV": 0.0, "absorption_of_a_small_sphere_in_water_um2_per_um3": {"400 to 700 nm": 24, "700 to 1350 nm": 4.9}, "mean_interband_ε2_from_800_to_2500_nm": 41}, "ground_state": {"method": "r²SCAN", "program": "dft", "energy_above_hull_meV_per_atom": 57, "magnetic_order": "none"}, "notes_on_the_results": {"notes": ["The free electrons' plasma energy is 4.48 eV (5.0 along a, 4.7 along b and 3.6 along c). The plasmon is given for light polarised along a, where the crystal conducts best. That polarisation's ε₁ first rises through zero at 5.46 eV, but with an ε₂ of 5.2 that is too damped to count as a plasmon. The lowest zero that is sharp, or has little loss, is the plasmon at 13.93 eV.", "For light polarised along a, the ε₂ of the transitions between bands is already over 1 at 0.3 eV, the lowest energy that is looked at, so no onset is given. A clear window, in which it stays under 1 just above the plasmon, is looked for only where the plasmon lies under 5 eV.", "The absorption of a small sphere of it in water has no strong, clear peak between 0.5 and 5 eV, but rises to 69 μm² per μm³ by 5 eV. The sphere's plasmon needs ε₁ near −3.5 and a small ε₂.", "From 4.86 eV to 6.01 eV, ε₁ is negative for one polarisation and positive for another, and that is the widest of several such stretches. But to count as hyperbolic it has to be larger in size than ε₂ in both, and no such range is 0.05 eV wide. Within that stretch it comes nearest at 5.78 eV, where ε is 0.13 + 5.5i along a, −0.63 + 6.7i along b and 0.61 + 6.8i along c.", "The remaining notes are on the crystal's structure and ground state.", "Another structure of this formula, one from Alexandria in space group Immm too but with its atoms arranged differently, lies 13 meV per atom below the crystal."]}, "run_times": {"this_property": ["r²SCAN single point with independent-particle optics (11 atoms, 324 k-points, 162-point k-mesh for the optics, 176 bands, k·p interpolation between the k-points): 4.0 min on 4 vCPUs (Intel Xeon)."]}}